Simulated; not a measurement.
{"formula": "V2Cu3Ga8", "space_group": "I-43d", "property": "orbital make-up of the electronic states", "method": {"name": "r²SCAN, with Löwdin's projections of the states", "program": "our DFT code", "known_error": "In our tests on 61 crystals, our DFT code and VASP agreed within 0.05 eV on a centre and 1 point on a share nine times in ten, but another choice of orbitals often changes a share by 10 to 60% of itself, and typically moves a centre by 0.1 eV, or by 0.3 for an early metal's d and 0.7 for a metal's p."}, "notes": ["Our DFT code projects the states on free atoms' orbitals, made orthogonal by Löwdin's method, and our own script averages over energy, so counts and shares are approximate.", "A shell's centre is the mean energy of the middle 80% of its filled states, over all its element's atoms, and its marks are the means around their 10% and 90% points. Its count includes its share of the bonds, so a formally empty shell has one too.", "Energies are from the Fermi level, and states are counted down to −12 eV, or −17 for V 3d, Ga 4s and Ga 4p. A shell may have gaps between its marks, so its centre is a mean and needn't be a level. Weight in a distant band can pull a mark far out, and the centre too.", "Densities of states are of both spins, and are converged to about 5%, except beside narrow peaks and in dips. Those at the Fermi level are averaged over about 0.1 eV, so beside a steep edge they take in its tail.", "The rest of the states lies in shells that aren't named, such as most elements' outer s, or in no orbital, as between the atoms. Most metals' empty p shells aren't projected on, so their neighbours' counts and shares take in part of that weight."], "structure": {"cell": {"a": 11.697}, "sites": [["V", "16c", 0.012, 0.012, 0.012], ["Cu", "24d", 0.7558, 0, 0.25], ["Ga", "16c", 0.1367, 0.1367, 0.1367], ["Ga", "48e", 0.1159, 0.1201, 0.6261]], "relaxed_in": "r²SCAN", "starting_structure": "a calculated one from the Materials Project"}, "values": {"filled_shells": {"V 3d": {"electrons_per_atom": 4.2, "centre_eV": -1.47, "lower_mark_eV": -4.7, "upper_mark_eV": -0.7}, "Cu 3d": {"electrons_per_atom": 9.7, "centre_eV": -3.61, "lower_mark_eV": -4.7, "upper_mark_eV": -2.3}, "Ga 4s": {"electrons_per_atom": 1.1, "centre_eV": -6.55, "lower_mark_eV": -9.7, "upper_mark_eV": -2.1}, "Ga 4p": {"electrons_per_atom": 2.2, "centre_eV": -3.66, "lower_mark_eV": -8.3, "upper_mark_eV": -1.0}}, "states_at_the_fermi_level_per_eV_per_atom": 0.22, "mean_states_per_eV_per_atom_in_ranges_from_the_fermi_level": {"−1.5 to 0 eV": 0.59, "−0.3 to 0 eV": 0.16, "0 to 0.3 eV": 0.21, "0 to 1.5 eV": 0.33}, "shares_at_the_fermi_level_percent": {"V 3d": 49, "Ga 4p": 37, "Cu 3d": 4, "Ga 4s": 3, "the rest": 7}, "states_at_the_fermi_level_per_eV_per_atom_of_its_element": {"V 3d": 0.71, "Cu 3d": 0.041, "Ga 4s": 0.01, "Ga 4p": 0.13}}, "ground_state": {"method": "r²SCAN", "program": "our DFT code", "energy_above_hull_meV_per_atom": 0, "magnetic_order": "none"}, "notes_on_the_results": {"notes": ["Within 1.5 eV of the Fermi level the density of states, per eV and atom and averaged over about 0.1 eV, is highest (1.45) at −0.85 eV. It stays above half of that from −1.23 to −0.73 eV. Within 1.5 eV of the Fermi level it is lowest (0.092) at −0.40 eV."]}, "run_times": {"this_property": ["Our DFT code, r²SCAN single point with density of states (52 atoms, 5×5×5 k-mesh, 8×8×8 k-mesh for the density of states): 5.4 min on 16 vCPUs (AMD EPYC)."]}}